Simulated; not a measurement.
{"material": "amorphous SiO₂/largely crystalline HfO₂ with an oxide layer of 50% B and 50% Sr", "family": "dipole layers between amorphous silica and largely crystalline hafnia", "design": {"dopant": "B", "codopant": "Sr", "share": 50}, "added_cations_1e14_per_cm2": {"B": 3.63, "Sr": 3.63}, "method": "Learned potentials made this structure. NEP89 quenched the two films, and PET-MAD relaxed them, and then, with every mass set to 25 u, melted the middle of the stack at 5000 K, held it at 3200 K for 4.5 ps, cooled it to 1400 K in 9 ps and then to 100 K, and relaxed it. r²SCAN at 500 eV (PAW, Γ point, dipole correction) then relaxed it for up to 12 steps, towards 0.12 eV/Å. Atoms tagged 0 stayed where the potentials put them, and those tagged 2 moved as one body. The undoped stacks' and crystalline oxides' values were calculated beforehand in the DFT code, with the same PAW files. A threshold shift is the vacuum step of a blank, which is the same stack with a layer of HfO₂, less this stack's.", "check_against_measurements": "This method missed its check: for six elements, differences between mean shifts were 0.32 V off, where 0.25 was allowed and predicting no change gives 0.44. That supports a large change's direction, and not its size. The other quantities are unchecked. No measured shift was compared for B. Measured with Sr alone, in other stacks: the most negative of five caps of unknown dose (Kirsch et al., Applied Physics Letters, 2008), whose shifts were 0.25 to 0.6 V in size (Sivasubramani et al., VLSI Symposium 2007).", "limits": "There is no silicon channel, gate metal or fixed charge, and the layer was put at the interface by hand. The potentials have no explicit long-range electrostatics. PET-MAD's energies favour large dipoles more than r²SCAN's do, so it probably exaggerates differences between layers. The slab's free faces can set its gap. The melt's height is fixed by an assumed volume for each oxide, which the added thickness mostly repeats.", "note": "This is one small glass. Its step scatters from glass to glass by 0.6 to 1.2 V, depending on the layer, so only the mean of many is a prediction. A state's shares are as the DFT code divides it among the atoms, and another division would give other shares.", "zero_of_the_shifts": "The blank only adds HfO₂ to HfO₂, which should shift nothing, yet its vacuum step lies 0.26 ± 0.05 V from that of the stack with no layer, for an unknown cause. So the zero of these shifts is unsure by about that much, and those from the blank were mostly more negative than the measured ones.", "threshold_shift_of_all_cells_V": {"mean": -0.779, "standard_error": 0.09, "cells": 127, "mean_from_the_stack_with_no_layer": -0.516}, "r2SCAN": {"vacuum_step_hafnia_less_silica_eV": -1.923, "slab_gap_eV": 3.614, "highest_filled_state_shares": {"Si": 0.01, "O": 0.95, "Hf": 0.02, "B": 0.03, "Sr": 0.01}, "lowest_empty_state_shares": {"Si": 0.0, "O": 0.39, "Hf": 0.61, "B": 0.0, "Sr": 0.0}, "threshold_shift_V": 0.53, "largest_force_left_eV_per_angstrom": 0.078, "dopants": {"B": {"effective_coordination_number": 3.2, "oxygen_bond_angstrom": 1.403, "share_of_its_oxygens_on_Si": 0.33, "share_of_its_oxygens_on_Hf": 0.42}, "Sr": {"effective_coordination_number": 4.6, "oxygen_bond_angstrom": 2.528, "share_of_its_oxygens_on_Si": 0.38, "share_of_its_oxygens_on_Hf": 0.5}}, "Si_O_Si_bridges": 45, "oxygens_on_one_Si": 6, "O_O_bonds": 0}, "structure_from_the_learned_potentials": {"cell_angstrom": [10.5, 10.5, 29.0], "elements": "Si O O O O O O O O O Si Si O Si O O O O O Si O O Si Si Si O O Si O O O O O Si Si Si Si O O O Si O Si O O Si O Si O O O O O O O Si Si O O Si O Si Si O O Si O O O O O Si Hf Hf O Hf Hf O O O Hf O Hf O O O O O O O O O O O Hf Hf O O O O O O O O O O O Hf O O O Hf O Hf Hf O Hf O O Hf O Hf Hf O O Hf O O Hf O O Hf Hf O Hf O O O Hf O Hf O O Hf B Sr O O O B O Sr O Sr B B O O O O O Sr", "tags": "010010000000111110100001100110100011110101010110101010110010011000011110111212122212222222211122112221121221121212111212122211122111212111121221111111111111111111", "positions_angstrom": [[1.001, 0.464, 6.444], [0.336, 8.851, 10.153], [0.733, 9.462, 5.817], [10.414, 1.648, 6.102], [2.599, 0.439, 11.573], [9.079, 9.995, 8.781], [3.467, 5.588, 7.656], [7.79, 6.24, 5.456], [2.524, 7.428, 5.831], [0.857, 7.606, 7.769], [3.625, 1.691, 6.908], [9.263, 5.832, 6.039], [8.72, 6.908, 17.768], [3.989, 10.219, 12.011], [6.305, 3.178, 12.317], [8.611, 4.313, 12.285], [6.983, 6.332, 11.723], [1.061, 4.887, 8.006], [0.547, 0.348, 13.132], [0.24, 6.236, 8.399], [2.949, 3.075, 7.394], [9.174, 3.035, 8.136], [0.988, 7.881, 6.166], [8.332, 5.582, 11.294], [2.406, 3.75, 11.403], [4.939, 6.402, 5.508], [7.831, 2.153, 6.078], [1.108, 1.032, 11.819], [0.558, 6.279, 9.952], [4.55, 7.909, 7.588], [4.99, 1.993, 10.257], [6.599, 3.22, 8.136], [0.977, 0.293, 8.05], [2.572, 4.368, 8.268], [7.907, 2.822, 12.047], [0.079, 10.242, 9.326], [2.271, 6.5, 12.86], [7.454, 8.905, 10.621], [10.41, 6.859, 5.446], [3.674, 9.161, 13.222], [3.802, 6.824, 6.623], [7.969, 2.428, 10.45], [9.294, 2.764, 6.512], [8.135, 4.885, 9.809], [5.089, 1.95, 6.24], [6.394, 7.752, 11.188], [2.727, 3.994, 9.839], [7.906, 3.385, 9.113], [1.277, 2.673, 11.825], [3.947, 0.714, 8.141], [4.938, 0.913, 12.634], [9.305, 6.053, 7.663], [0.195, 0.853, 10.476], [6.349, 5.993, 7.618], [1.951, 5.103, 12.118], [5.006, 2.337, 11.853], [7.565, 9.588, 9.112], [6.233, 4.165, 5.681], [1.349, 7.633, 12.149], [6.339, 5.727, 6.011], [6.504, 0.295, 8.886], [4.974, 0.59, 9.41], [0.253, 7.478, 10.985], [2.498, 0.951, 5.996], [7.126, 8.416, 8.093], [6.422, 2.822, 6.549], [9.533, 4.225, 5.786], [9.366, 6.846, 11.559], [5.55, 7.264, 9.886], [3.75, 3.294, 12.202], [4.582, 9.915, 10.487], [5.906, 7.376, 8.323], [1.936, 3.195, 19.298], [8.575, 3.216, 19.336], [1.411, 1.456, 18.487], [8.747, 7.256, 23.125], [5.223, 8.368, 19.434], [1.743, 8.51, 21.541], [3.398, 9.679, 19.919], [1.747, 0.536, 21.736], [3.496, 9.922, 22.024], [5.246, 8.51, 21.543], [6.897, 5.901, 17.907], [10.499, 6.106, 23.549], [3.496, 3.299, 23.496], [8.746, 5.784, 21.739], [10.496, 8.546, 23.498], [5.244, 3.26, 21.539], [6.992, 3.298, 23.495], [6.996, 8.548, 23.5], [3.497, 0.859, 23.549], [9.006, 1.563, 18.319], [7.02, 4.514, 19.89], [5.214, 7.127, 17.826], [3.496, 4.671, 22.024], [10.496, 9.921, 22.027], [3.496, 4.508, 19.885], [0.074, 5.656, 15.926], [10.497, 3.298, 23.494], [6.995, 0.859, 23.554], [1.747, 3.261, 21.54], [7.055, 9.716, 19.909], [10.484, 0.331, 15.943], [3.497, 6.108, 23.552], [3.489, 7.19, 19.599], [8.745, 8.51, 21.543], [5.248, 0.535, 21.735], [10.427, 0.172, 17.831], [5.294, 4.492, 17.918], [5.245, 5.785, 21.736], [5.095, 7.622, 14.679], [6.996, 9.921, 22.029], [8.583, 9.573, 17.79], [1.748, 7.256, 23.123], [5.262, 3.313, 19.482], [1.686, 6.709, 17.89], [7.067, 0.398, 18.162], [8.745, 0.534, 21.74], [6.964, 7.194, 19.574], [5.247, 2.006, 23.123], [5.217, 9.953, 18.129], [8.746, 2.006, 23.124], [5.246, 7.256, 23.125], [6.994, 6.109, 23.549], [3.752, 2.01, 19.234], [3.292, 0.328, 18.21], [3.83, 0.969, 16.366], [10.497, 0.859, 23.55], [1.747, 2.008, 23.123], [10.418, 7.033, 19.611], [10.475, 9.602, 19.79], [1.674, 8.158, 19.404], [6.995, 4.672, 22.024], [1.8, 9.466, 17.754], [10.497, 4.672, 22.024], [2.21, 4.163, 17.61], [6.781, 2.002, 19.351], [6.397, 5.927, 15.848], [8.725, 8.252, 19.399], [1.749, 5.786, 21.733], [10.336, 5.728, 17.905], [3.492, 8.549, 23.495], [8.745, 3.26, 21.541], [3.561, 5.826, 17.99], [5.154, 6.5, 15.481], [2.692, 3.932, 15.154], [5.686, 8.383, 12.469], [0.104, 7.919, 14.978], [8.489, 4.371, 17.703], [0.539, 6.668, 15.098], [4.848, 2.783, 15.22], [1.857, 9.604, 14.934], [0.013, 4.131, 19.549], [7.074, 3.593, 15.039], [4.979, 1.689, 15.994], [4.603, 7.923, 13.354], [3.98, 5.879, 15.939], [3.837, 6.794, 12.818], [6.27, 1.349, 16.489], [8.318, 1.847, 13.22], [1.702, 6.239, 14.362], [9.041, 10.202, 14.144]]}, "structure_after_r2SCAN": {"cell_angstrom": [10.5, 10.5, 29.0], "elements": "Si O O O O O O O O O Si Si O Si O O O O O Si O O Si Si Si O O Si O O O O O Si Si Si Si O O O Si O Si O O Si O Si O O O O O O O Si Si O O Si O Si Si O O Si O O O O O Si Hf Hf O Hf Hf O O O Hf O Hf O O O O O O O O O O O Hf Hf O O O O O O O O O O O Hf O O O Hf O Hf Hf O Hf O O Hf O Hf Hf O O Hf O O Hf O O Hf Hf O Hf O O O Hf O Hf O O Hf B Sr O O O B O Sr O Sr B B O O O O O Sr", "tags": "010010000000111110100001100110100011110101010110101010110010011000011110111212122212222222211122112221121221121212111212122211122111212111121221111111111111111111", "positions_angstrom": [[1.001, 0.464, 6.444], [0.335, 8.903, 10.118], [0.733, 9.462, 5.817], [10.414, 1.648, 6.102], [2.556, 0.641, 11.386], [9.079, 9.995, 8.781], [3.467, 5.588, 7.656], [7.79, 6.24, 5.456], [2.524, 7.428, 5.831], [0.857, 7.606, 7.769], [3.625, 1.691, 6.908], [9.263, 5.832, 6.039], [8.51, 7.498, 17.618], [3.893, 10.387, 11.899], [6.287, 3.28, 12.23], [8.577, 4.394, 12.29], [6.96, 6.395, 11.759], [1.061, 4.887, 8.006], [0.573, 0.492, 13.052], [0.24, 6.236, 8.399], [2.949, 3.075, 7.394], [9.174, 3.035, 8.136], [0.988, 7.881, 6.166], [8.291, 5.638, 11.268], [2.375, 3.873, 11.408], [4.939, 6.402, 5.508], [7.831, 2.153, 6.078], [1.063, 1.186, 11.724], [0.557, 6.298, 9.949], [4.55, 7.909, 7.588], [5.0, 2.057, 10.204], [6.599, 3.22, 8.136], [0.977, 0.293, 8.05], [2.572, 4.368, 8.268], [7.885, 2.892, 12.025], [0.064, 10.288, 9.312], [2.209, 6.654, 12.867], [7.43, 8.929, 10.622], [10.41, 6.859, 5.446], [3.532, 9.323, 13.061], [3.802, 6.824, 6.623], [7.986, 2.446, 10.448], [9.294, 2.764, 6.512], [8.094, 4.905, 9.805], [5.089, 1.95, 6.24], [6.351, 7.8, 11.192], [2.731, 4.119, 9.855], [7.906, 3.385, 9.113], [1.198, 2.824, 11.733], [3.947, 0.714, 8.141], [4.857, 1.031, 12.585], [9.305, 6.053, 7.663], [0.116, 0.936, 10.425], [6.349, 5.993, 7.618], [1.956, 5.179, 12.253], [4.983, 2.443, 11.791], [7.565, 9.588, 9.112], [6.233, 4.165, 5.681], [1.331, 7.726, 12.06], [6.339, 5.727, 6.011], [6.504, 0.295, 8.886], [4.987, 0.637, 9.387], [0.222, 7.53, 10.929], [2.498, 0.951, 5.996], [7.126, 8.416, 8.093], [6.422, 2.822, 6.549], [9.533, 4.225, 5.786], [9.33, 6.902, 11.492], [5.544, 7.27, 9.885], [3.724, 3.382, 12.151], [4.555, 9.979, 10.452], [5.906, 7.376, 8.323], [1.719, 3.807, 19.124], [8.366, 3.822, 19.135], [1.223, 2.098, 18.249], [8.536, 7.927, 22.918], [5.017, 9.008, 19.22], [1.532, 9.182, 21.333], [3.208, 10.343, 19.716], [1.535, 1.207, 21.528], [3.285, 10.594, 21.817], [5.034, 9.182, 21.335], [6.701, 6.476, 17.794], [10.288, 6.778, 23.341], [3.285, 3.971, 23.288], [8.535, 6.455, 21.532], [10.285, 9.217, 23.29], [5.033, 3.931, 21.332], [6.781, 3.97, 23.287], [6.784, 9.22, 23.293], [3.286, 1.53, 23.342], [8.825, 2.182, 18.106], [6.811, 5.153, 19.688], [5.011, 7.716, 17.651], [3.285, 5.342, 21.817], [10.285, 10.592, 21.82], [3.278, 5.146, 19.691], [-0.25, 6.138, 15.784], [10.286, 3.969, 23.286], [6.784, 1.53, 23.346], [1.535, 3.932, 21.332], [6.854, 10.365, 19.701], [10.41, 0.77, 15.764], [3.286, 6.78, 23.344], [3.277, 7.837, 19.412], [8.534, 9.182, 21.335], [5.037, 1.206, 21.528], [10.258, 0.79, 17.634], [5.068, 5.081, 17.77], [5.034, 6.456, 21.528], [4.892, 8.088, 14.669], [6.784, 10.592, 21.822], [8.404, 10.178, 17.578], [1.536, 7.927, 22.915], [5.053, 3.906, 19.3], [1.47, 7.354, 17.669], [6.906, 1.019, 17.953], [8.534, 1.206, 21.532], [6.753, 7.844, 19.406], [5.036, 2.677, 22.915], [5.023, 10.579, 17.904], [8.535, 2.678, 22.917], [5.034, 7.927, 22.918], [6.783, 6.781, 23.342], [3.524, 2.633, 19.092], [3.119, 0.987, 18.002], [3.697, 1.769, 16.21], [10.286, 1.53, 23.342], [1.536, 2.679, 22.915], [10.231, 7.678, 19.43], [10.284, 10.25, 19.579], [1.481, 8.805, 19.203], [6.783, 5.343, 21.817], [1.664, 10.091, 17.564], [10.286, 5.343, 21.816], [1.956, 4.792, 17.458], [6.588, 2.629, 19.142], [6.244, 6.396, 15.746], [8.522, 8.879, 19.199], [1.538, 6.457, 21.525], [10.143, 6.326, 17.752], [3.281, 9.221, 23.287], [8.534, 3.931, 21.333], [3.334, 6.424, 17.839], [4.992, 6.945, 15.422], [2.655, 4.284, 15.083], [5.603, 8.463, 12.422], [-0.04, 8.325, 14.752], [8.272, 4.955, 17.521], [0.339, 7.066, 14.947], [4.873, 3.396, 14.944], [1.802, 9.887, 14.858], [-0.204, 4.767, 19.373], [7.12, 4.162, 14.859], [4.912, 2.354, 15.786], [4.48, 8.159, 13.297], [3.815, 6.318, 15.838], [3.774, 6.934, 12.893], [6.156, 1.966, 16.316], [8.291, 1.947, 13.204], [1.528, 6.55, 14.342], [9.012, 10.342, 14.063]]}, "run_times": ["melt and quench of 2 cells with the learned potential PET-MAD, 64 runs (162 atoms): 2,868 to 6,389 s each on 4 vCPUs (AMD EPYC).", "r²SCAN relaxation, 128 runs (162 atoms): 114 to 1,656 s each on 16 vCPUs (AMD EPYC, Intel Xeon).", "HSE06 single point, 4 runs (162 atoms): 556 to 766 s each on 16 vCPUs (AMD EPYC, Intel Xeon)."]}